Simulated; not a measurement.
{"formula": "Pd8Sn2As", "space_group": "P4/mmm", "property": "Bader charges", "method": {"name": "r²SCAN, with Bader's analysis of the density", "program": "our DFT code", "known_error": "In our tests on over 100 crystals, our DFT code's and VASP's mean charges of an element differed by 0.01 e in the median, and by about 0.3 e at most, in perchlorates, where our DFT code's match a calculation with all the electrons."}, "notes": ["Sites are numbered by element in the order of the structure's list, and are given only where an element's atoms differ by 0.05 e or more.", "A Bader charge is not an oxidation state: in a salt it's usually smaller, and in an alloy it also counts how the atoms share the space.", "Our own script averages the atoms' charges, and gives any maximum of the density on a bond between two like atoms of a non-metal or metalloid to those atoms.", "Electrons between the atoms, as in an electride, count as an atom's unless the density has a maximum there.", "The values leave out spin–orbit coupling."], "values": {"mean_charges_e": {"Pd": -0.23, "Sn": 0.85, "As": 0.14}, "charges_of_unlike_sites_e": {"Pd1": -0.3, "Pd2": -0.3, "Pd3": -0.16}, "mean_basin_volumes_Å3": {"Pd": 16.4, "Sn": 15.7, "As": 14.5}}, "structure": {"cell": {"a": 4.021, "c": 10.98}, "sites": [["Pd", "2e", 0, 0.5, 0.5], ["Pd", "2g", 0, 0, 0.3192], ["Pd", "4i", 0, 0.5, 0.1364], ["Sn", "2h", 0.5, 0.5, 0.3196], ["As", "1a", 0, 0, 0]], "relaxed_in": "r²SCAN", "starting_structure": "a calculated one, made by putting other elements into a structure from the Materials Project or the Crystallography Open Database and relaxing it with the learned potential PET-OMat"}, "ground_state": {"method": "r²SCAN", "program": "our DFT code", "energy_above_hull_meV_per_atom": 0, "magnetic_order": "none"}, "run_times": {"this_property": ["Our DFT code, r²SCAN single point with Bader charges (11 atoms, 486 k-points): 29 s on 4 vCPUs (AMD EPYC)."]}}